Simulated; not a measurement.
{"material": "amorphous Hf₀.₉Nb₀.₁O₂.₀₅ on 4H-SiC", "family": "amorphous insulators on GaN and silicon carbide", "design": {"channel": "4H-SiC", "host": "Hf", "guest": "Nb", "share": 0.1, "nitrogen": 0}, "what": "one periodic stack of amorphous Hf₀.₉Nb₀.₁O₂.₀₅ and 4H-SiC(0001), with two interfaces", "formula": "Hf32Nb4C120H24O86Si120", "method": "Quenched from the melt with the learned potential PET-MAD, and partly relaxed in r²SCAN with the channel's inner planes held. The barriers use this stack's line-up, HSE06 edges for the channel, and dielectric-dependent PBE0 edges for the vibrating glass. The channel is two mirrored halves, whose backs are capped with hydrogen and face each other across a gap.", "check_against_measurements": {"summary": "Barriers for holes were compared with 18 photoemission values from three groups, mostly of simple oxides on GaN. A change of insulator within one group's values was 0.63 eV off, against 1.03 eV for predicting no change, but among the metal oxides alone it was hardly better than predicting no change. Barriers for electrons failed the same check (1.6 eV off, no better than no change), and oxynitrides, the interface's own dipole and the other properties are unchecked.", "properties": {"barrier for holes": {"bar": "missed, with an error in a change of 0.63 eV, where 0.5 was allowed and predicting no change gives 1.03", "least_change_taken_as_resolved": "0.65 eV"}}, "failed": {"barrier for electrons": "an error in a change of 1.63 eV, against a bar of 0.50 and 1.60 for predicting no change"}}, "known_limit": "Against 12 measured cases on GaN and SiC, ten of this method's conduction edges were within about 0.8 eV, as often high as low. MgO's was about 3 eV too low, and that of an oxide of Al and Ti 1.5 eV too high. So a change in the barrier for electrons between insulators was no better than predicting none.", "caveats": ["By our own rule, a cell is partly crystallised if its cations' strongest Bragg peak is over half a perfect crystal's. Glassy ones have 0.15 to 0.4 of it, and some lie between.", "The hybrid's gaps of these glasses can miss those of real films by about 2 eV either way. Silica's is 9.9 eV against a measured 8.9 (Afanas'ev and Stesmans, 2000), and MgO's barriers on GaN are 2.3 eV for holes and 0.1 for electrons, against a measured 1.2 and 2.8 (Supardan and colleagues, 2019)."], "against_photoemission": "This very pair wasn't compared. In the check's HfO₂ on 4H-SiC, the insulator's conduction edge over the channel's valence edge is 0.23 eV above one group's measured value, and the barrier for holes is 0.57 eV above one group's measured value. This design may miss by another amount.", "quench_ps": 13.8, "partly_crystallised": false, "strongest_bragg_peak_of_the_cations": 0.283, "barriers_ev": {"electrons": 0.849, "holes": 1.896}, "r2scan_gap_at_one_k_point_ev": 2.551, "largest_force_left_ev_angstrom": 0.338, "structure_from_learned_potential": {"lattice_angstrom": [[9.228, 5.328, 0.0], [-9.228, 5.328, 0.0], [0.0, 0.0, 46.454]], "sites_fractional": [["Si", 0.9963, 0.5017, 0.5896], ["Si", 0.1663, 0.8357, 0.5886], ["Si", 0.0006, 0.0024, 0.5897], ["Si", 0.1625, 0.3329, 0.5909], ["Si", 0.3322, 0.6698, 0.5892], ["Si", 0.332, 0.165, 0.5908], ["Si", 0.4934, 0.4999, 0.5909], ["Si", 0.6662, 0.8365, 0.589], ["Si", 0.4981, 0.9986, 0.589], ["Si", 0.6613, 0.3321, 0.591], ["Si", 0.8236, 0.6633, 0.591], ["Si", 0.833, 0.167, 0.5907], ["C", 0.1652, 0.668, 0.5759], ["C", 0.333, 0.0011, 0.5757], ["C", 0.1671, 0.1685, 0.5767], ["C", 0.3285, 0.5001, 0.5772], ["C", 0.4983, 0.8337, 0.5755], ["C", 0.4962, 0.334, 0.5772], ["C", 0.6609, 0.6657, 0.5766], ["C", 0.8345, 0.002, 0.5762], ["C", 0.6656, 0.1668, 0.5771], ["C", 0.8282, 0.4994, 0.5771], ["C", 0.9951, 0.8315, 0.5774], ["C", 0.9979, 0.3344, 0.5768], ["Si", 0.1666, 0.6669, 0.5355], ["Si", 0.3335, 0.0005, 0.5354], ["Si", 0.167, 0.1673, 0.536], ["Si", 0.3324, 0.4997, 0.536], ["Si", 0.4996, 0.8333, 0.5353], ["Si", 0.4992, 0.3335, 0.5363], ["Si", 0.6655, 0.666, 0.5359], ["Si", 0.8338, 0.0006, 0.5357], ["Si", 0.6667, 0.1669, 0.5361], ["Si", 0.832, 0.4998, 0.5361], ["Si", 0.9985, 0.8326, 0.5361], ["Si", 0.9997, 0.3333, 0.536], ["C", 0.1667, 0.5, 0.5223], ["C", 0.3333, 0.8333, 0.5223], ["C", 0.1667, 1.0, 0.5223], ["C", 0.3333, 0.3333, 0.5223], ["C", 0.5, 0.6667, 0.5223], ["C", 0.5, 0.1667, 0.5223], ["C", 0.6667, 0.5, 0.5223], ["C", 0.8333, 0.8333, 0.5223], ["C", 0.6667, 1.0, 0.5223], ["C", 0.8333, 0.3333, 0.5223], ["C", 0.0, 0.6667, 0.5223], ["C", 0.0, 0.1667, 0.5223], ["Si", 0.1667, 0.5, 0.4815], ["Si", 0.3333, 0.8333, 0.4815], ["Si", 0.1667, 1.0, 0.4815], ["Si", 0.3333, 0.3333, 0.4815], ["Si", 0.5, 0.6667, 0.4815], ["Si", 0.5, 0.1667, 0.4815], ["Si", 0.6667, 0.5, 0.4815], ["Si", 0.8333, 0.8333, 0.4815], ["Si", 0.6667, 1.0, 0.4815], ["Si", 0.8333, 0.3333, 0.4815], ["Si", 0.0, 0.6667, 0.4815], ["Si", 0.0, 0.1667, 0.4815], ["C", 0.1667, 0.6667, 0.4679], ["C", 0.3333, 0.0, 0.4679], ["C", 0.1667, 0.1667, 0.4679], ["C", 0.3333, 0.5, 0.4679], ["C", 0.5, 0.8333, 0.4679], ["C", 0.5, 0.3333, 0.4679], ["C", 0.6667, 0.6667, 0.4679], ["C", 0.8333, 0.0, 0.4679], ["C", 0.6667, 0.1667, 0.4679], ["C", 0.8333, 0.5, 0.4679], ["C", 0.0, 0.8333, 0.4679], ["C", 0.0, 0.3333, 0.4679], ["Si", 0.1667, 0.6667, 0.4273], ["Si", 0.3333, 0.0, 0.4273], ["Si", 0.1667, 0.1667, 0.4273], ["Si", 0.3333, 0.5, 0.4273], ["Si", 0.5, 0.8333, 0.4273], ["Si", 0.5, 0.3333, 0.4273], ["Si", 0.6667, 0.6667, 0.4273], ["Si", 0.8333, 0.0, 0.4273], ["Si", 0.6667, 0.1667, 0.4273], ["Si", 0.8333, 0.5, 0.4273], ["Si", 0.0, 0.8333, 0.4273], ["Si", 0.0, 0.3333, 0.4273], ["C", 1.0, 0.5, 0.4139], ["C", 0.1667, 0.8333, 0.4139], ["C", 0.0, 0.0, 0.4139], ["C", 0.1667, 0.3333, 0.4139], ["C", 0.3333, 0.6667, 0.4139], ["C", 0.3333, 0.1667, 0.4139], ["C", 0.5, 0.5, 0.4139], ["C", 0.6667, 0.8333, 0.4139], ["C", 0.5, 1.0, 0.4139], ["C", 0.6667, 0.3333, 0.4139], ["C", 0.8333, 0.6667, 0.4139], ["C", 0.8333, 0.1667, 0.4139], ["Si", 1.0, 0.5, 0.3731], ["Si", 0.1667, 0.8333, 0.3731], ["Si", 0.0, 0.0, 0.3731], ["Si", 0.1667, 0.3333, 0.3731], ["Si", 0.3333, 0.6667, 0.3731], ["Si", 0.3333, 0.1667, 0.3731], ["Si", 0.5, 0.5, 0.3731], ["Si", 0.6667, 0.8333, 0.3731], ["Si", 0.5, 1.0, 0.3731], ["Si", 0.6667, 0.3333, 0.3731], ["Si", 0.8333, 0.6667, 0.3731], ["Si", 0.8333, 0.1667, 0.3731], ["C", 0.1667, 0.6667, 0.3595], ["C", 0.3333, 0.0, 0.3595], ["C", 0.1667, 0.1667, 0.3595], ["C", 0.3333, 0.5, 0.3595], ["C", 0.5, 0.8333, 0.3595], ["C", 0.5, 0.3333, 0.3595], ["C", 0.6667, 0.6667, 0.3595], ["C", 0.8333, 0.0, 0.3595], ["C", 0.6667, 0.1667, 0.3595], ["C", 0.8333, 0.5, 0.3595], ["C", 0.0, 0.8333, 0.3595], ["C", 0.0, 0.3333, 0.3595], ["H", 0.1667, 0.6667, 0.3365], ["H", 0.3333, 0.0, 0.3365], ["H", 0.1667, 0.1667, 0.3365], ["H", 0.3333, 0.5, 0.3365], ["H", 0.5, 0.8333, 0.3365], ["H", 0.5, 0.3333, 0.3365], ["H", 0.6667, 0.6667, 0.3365], ["H", 0.8333, 0.0, 0.3365], ["H", 0.6667, 0.1667, 0.3365], ["H", 0.8333, 0.5, 0.3365], ["H", 0.0, 0.8333, 0.3365], ["H", 0.0, 0.3333, 0.3365], ["Si", 0.0014, 0.5014, 0.9989], ["Si", 0.1676, 0.8384, 0.9998], ["Si", 0.997, 0.0028, 0.9997], ["Si", 0.1635, 0.332, 0.9997], ["Si", 0.3326, 0.6725, 0.9978], ["Si", 0.3302, 0.1676, 0.9996], ["Si", 0.4981, 0.4998, 0.9997], ["Si", 0.6657, 0.8356, 1.0], ["Si", 0.4989, 0.0042, 0.0019], ["Si", 0.6661, 0.3359, 0.0022], ["Si", 0.8316, 0.6692, 0.9995], ["Si", 0.8317, 0.1705, 0.9997], ["C", 0.1661, 0.6695, 0.0127], ["C", 0.3321, 0.003, 0.0143], ["C", 0.1643, 0.1669, 0.0136], ["C", 0.3318, 0.5029, 0.0117], ["C", 0.4989, 0.8354, 0.0132], ["C", 0.4977, 0.3338, 0.0138], ["C", 0.665, 0.6675, 0.0133], ["C", 0.8319, 0.0035, 0.0132], ["C", 0.6667, 0.1694, 0.0143], ["C", 0.8347, 0.5038, 0.013], ["C", 0.9984, 0.8355, 0.0125], ["C", 0.9986, 0.3346, 0.0135], ["Si", 0.1667, 0.667, 0.0536], ["Si", 0.3329, 0.0005, 0.0545], ["Si", 0.1661, 0.1665, 0.0541], ["Si", 0.333, 0.5009, 0.0534], ["Si", 0.4994, 0.8331, 0.054], ["Si", 0.4992, 0.3332, 0.0543], ["Si", 0.6664, 0.6667, 0.054], ["Si", 0.8334, 0.001, 0.054], ["Si", 0.667, 0.1671, 0.0547], ["Si", 0.8341, 0.5012, 0.054], ["Si", 0.9996, 0.8336, 0.0538], ["Si", 0.9998, 0.3334, 0.054], ["C", 0.1667, 0.5, 0.0676], ["C", 0.3333, 0.8333, 0.0676], ["C", 0.1667, 1.0, 0.0676], ["C", 0.3333, 0.3333, 0.0676], ["C", 0.5, 0.6667, 0.0676], ["C", 0.5, 0.1667, 0.0676], ["C", 0.6667, 0.5, 0.0676], ["C", 0.8333, 0.8333, 0.0676], ["C", 0.6667, 1.0, 0.0676], ["C", 0.8333, 0.3333, 0.0676], ["C", 0.0, 0.6667, 0.0676], ["C", 0.0, 0.1667, 0.0676], ["Si", 0.1667, 0.5, 0.1084], ["Si", 0.3333, 0.8333, 0.1084], ["Si", 0.1667, 1.0, 0.1084], ["Si", 0.3333, 0.3333, 0.1084], ["Si", 0.5, 0.6667, 0.1084], ["Si", 0.5, 0.1667, 0.1084], ["Si", 0.6667, 0.5, 0.1084], ["Si", 0.8333, 0.8333, 0.1084], ["Si", 0.6667, 1.0, 0.1084], ["Si", 0.8333, 0.3333, 0.1084], ["Si", 0.0, 0.6667, 0.1084], ["Si", 0.0, 0.1667, 0.1084], ["C", 0.1667, 0.6667, 0.122], ["C", 0.3333, 0.0, 0.122], ["C", 0.1667, 0.1667, 0.122], ["C", 0.3333, 0.5, 0.122], ["C", 0.5, 0.8333, 0.122], ["C", 0.5, 0.3333, 0.122], ["C", 0.6667, 0.6667, 0.122], ["C", 0.8333, 0.0, 0.122], ["C", 0.6667, 0.1667, 0.122], ["C", 0.8333, 0.5, 0.122], ["C", 0.0, 0.8333, 0.122], ["C", 0.0, 0.3333, 0.122], ["Si", 0.1667, 0.6667, 0.1626], ["Si", 0.3333, 0.0, 0.1626], ["Si", 0.1667, 0.1667, 0.1626], ["Si", 0.3333, 0.5, 0.1626], ["Si", 0.5, 0.8333, 0.1626], ["Si", 0.5, 0.3333, 0.1626], ["Si", 0.6667, 0.6667, 0.1626], ["Si", 0.8333, 0.0, 0.1626], ["Si", 0.6667, 0.1667, 0.1626], ["Si", 0.8333, 0.5, 0.1626], ["Si", 0.0, 0.8333, 0.1626], ["Si", 0.0, 0.3333, 0.1626], ["C", 1.0, 0.5, 0.176], ["C", 0.1667, 0.8333, 0.176], ["C", 0.0, 0.0, 0.176], ["C", 0.1667, 0.3333, 0.176], ["C", 0.3333, 0.6667, 0.176], ["C", 0.3333, 0.1667, 0.176], ["C", 0.5, 0.5, 0.176], ["C", 0.6667, 0.8333, 0.176], ["C", 0.5, 1.0, 0.176], ["C", 0.6667, 0.3333, 0.176], ["C", 0.8333, 0.6667, 0.176], ["C", 0.8333, 0.1667, 0.176], ["Si", 1.0, 0.5, 0.2168], ["Si", 0.1667, 0.8333, 0.2168], ["Si", 0.0, 0.0, 0.2168], ["Si", 0.1667, 0.3333, 0.2168], ["Si", 0.3333, 0.6667, 0.2168], ["Si", 0.3333, 0.1667, 0.2168], ["Si", 0.5, 0.5, 0.2168], ["Si", 0.6667, 0.8333, 0.2168], ["Si", 0.5, 1.0, 0.2168], ["Si", 0.6667, 0.3333, 0.2168], ["Si", 0.8333, 0.6667, 0.2168], ["Si", 0.8333, 0.1667, 0.2168], ["C", 0.1667, 0.6667, 0.2304], ["C", 0.3333, 0.0, 0.2304], ["C", 0.1667, 0.1667, 0.2304], ["C", 0.3333, 0.5, 0.2304], ["C", 0.5, 0.8333, 0.2304], ["C", 0.5, 0.3333, 0.2304], ["C", 0.6667, 0.6667, 0.2304], ["C", 0.8333, 0.0, 0.2304], ["C", 0.6667, 0.1667, 0.2304], ["C", 0.8333, 0.5, 0.2304], ["C", 0.0, 0.8333, 0.2304], ["C", 0.0, 0.3333, 0.2304], ["H", 0.1667, 0.6667, 0.2534], ["H", 0.3333, 0.0, 0.2534], ["H", 0.1667, 0.1667, 0.2534], ["H", 0.3333, 0.5, 0.2534], ["H", 0.5, 0.8333, 0.2534], ["H", 0.5, 0.3333, 0.2534], ["H", 0.6667, 0.6667, 0.2534], ["H", 0.8333, 0.0, 0.2534], ["H", 0.6667, 0.1667, 0.2534], ["H", 0.8333, 0.5, 0.2534], ["H", 0.0, 0.8333, 0.2534], ["H", 0.0, 0.3333, 0.2534], ["O", 0.3444, 0.5053, 0.7038], ["O", 0.9178, 0.0079, 0.8033], ["Hf", 0.8158, 0.8566, 0.9349], ["Hf", 0.6987, 0.1413, 0.7149], ["O", 0.111, 0.2373, 0.9125], ["O", 0.503, 0.4014, 0.6748], ["O", 0.2489, 0.5497, 0.8458], ["O", 0.6776, 0.6578, 0.9137], ["O", 0.4797, 0.5004, 0.6265], ["Hf", 0.5605, 0.0777, 0.8259], ["O", 0.4026, 0.1328, 0.8366], ["O", 0.7269, 0.1832, 0.7985], ["O", 0.3895, 0.9893, 0.7883], ["O", 0.1623, 0.5026, 0.6712], ["O", 0.712, 0.4563, 0.7902], ["Hf", 0.8056, 0.3999, 0.8793], ["O", 0.0067, 0.4916, 0.9639], ["O", 0.9942, 0.9826, 0.6789], ["Nb", 0.6505, 0.5737, 0.7725], ["O", 0.3103, 0.1327, 0.9028], ["Hf", 0.171, 0.1137, 0.9332], ["O", 0.0916, 0.934, 0.731], ["Hf", 0.6392, 0.6276, 0.8688], ["O", 0.6766, 0.8387, 0.9652], ["O", 0.5005, 0.0168, 0.9664], ["O", 0.8464, 0.1651, 0.6257], ["O", 0.8312, 0.8003, 0.8629], ["O", 0.6148, 0.3272, 0.9128], ["O", 0.7304, 0.7699, 0.7818], ["O", 0.0035, 0.5196, 0.6243], ["O", 0.9508, 0.446, 0.8478], ["O", 0.0164, 0.4981, 0.7895], ["O", 0.4533, 0.4836, 0.7819], ["Hf", 0.5239, 0.1552, 0.6537], ["O", 0.3412, 0.7707, 0.6781], ["O", 0.8931, 0.155, 0.6932], ["O", 0.2975, 0.7032, 0.8043], ["Hf", 0.1617, 0.9854, 0.6559], ["Hf", 0.7609, 0.0163, 0.7765], ["O", 0.897, 0.5986, 0.895], ["Hf", 0.3278, 0.8493, 0.939], ["O", 0.4978, 0.9921, 0.6249], ["Hf", 0.415, 0.8214, 0.7677], ["O", 0.0168, 0.0157, 0.6253], ["O", 0.8867, 0.9868, 0.7461], ["O", 0.2075, 0.8106, 0.9051], ["Hf", 0.9609, 0.8737, 0.7724], ["O", 0.7935, 0.6519, 0.6262], ["Hf", 0.2484, 0.6346, 0.7113], ["O", 0.0137, 0.9201, 0.914], ["O", 0.7447, 0.3708, 0.7344], ["O", 0.335, 0.6958, 0.9626], ["Hf", 0.6159, 0.9575, 0.883], ["O", 0.5106, 0.1275, 0.731], ["O", 0.1807, 0.0469, 0.7825], ["Hf", 0.9277, 0.0164, 0.8456], ["Hf", 0.0454, 0.8013, 0.8832], ["Hf", 0.1542, 0.6637, 0.6498], ["O", 0.5062, 0.489, 0.9644], ["Hf", 0.3101, 0.4315, 0.6626], ["O", 0.4458, 0.8977, 0.8505], ["Hf", 0.6574, 0.1797, 0.9388], ["O", 0.1324, 0.2894, 0.74], ["O", 0.3356, 0.6847, 0.6252], ["O", 0.8361, 0.2835, 0.9122], ["O", 0.1506, 0.3167, 0.9647], ["O", 0.6677, 0.3378, 0.9663], ["Hf", 0.3404, 0.426, 0.7441], ["Hf", 0.4615, 0.2492, 0.8747], ["Hf", 0.558, 0.331, 0.7143], ["O", 0.0435, 0.7802, 0.7977], ["O", 0.3512, 0.2382, 0.7329], ["Hf", 0.0315, 0.1118, 0.7172], ["O", 0.6046, 0.0195, 0.6766], ["O", 0.0463, 0.587, 0.7169], ["O", 0.5142, 0.0055, 0.9146], ["O", 0.3447, 0.0748, 0.6776], ["O", 0.8226, 0.1813, 0.9638], ["Hf", 0.5242, 0.8429, 0.6533], ["O", 0.7668, 0.9705, 0.9094], ["O", 0.061, 0.2233, 0.8535], ["O", 0.1391, 0.4866, 0.9044], ["O", 0.1789, 0.2351, 0.6762], ["O", 0.7886, 0.6111, 0.687], ["O", 0.9892, 0.0001, 0.9639], ["O", 0.6033, 0.9426, 0.7451], ["O", 0.6631, 0.2713, 0.685], ["Nb", 0.1004, 0.5853, 0.8249], ["O", 0.1568, 0.3255, 0.6267], ["Hf", 0.2079, 0.9508, 0.8182], ["O", 0.0878, 0.7827, 0.6738], ["Hf", 0.6582, 0.5002, 0.9402], ["O", 0.1727, 0.8419, 0.624], ["O", 0.3373, 0.623, 0.7498], ["Hf", 0.823, 0.3636, 0.7728], ["O", 0.5735, 0.5106, 0.734], ["O", 0.3315, 0.1454, 0.626], ["O", 0.1008, 0.9753, 0.8511], ["O", 0.6298, 0.1865, 0.8652], ["O", 0.2898, 0.8382, 0.7374], ["Hf", 0.3047, 0.0353, 0.7485], ["Hf", 0.1999, 0.3802, 0.8775], ["O", 0.4039, 0.4092, 0.8761], ["Nb", 0.6569, 0.5826, 0.6583], ["O", 0.644, 0.3205, 0.6258], ["Hf", 0.9809, 0.1496, 0.6537], ["O", 0.5566, 0.6427, 0.8298], ["O", 0.8597, 0.6831, 0.749], ["O", 0.8197, 0.666, 0.9632], ["O", 0.8337, 0.1989, 0.7506], ["O", 0.5195, 0.7395, 0.876], ["O", 0.1839, 0.8564, 0.9647], ["O", 0.1342, 0.7524, 0.8457], ["O", 0.5676, 0.8911, 0.8028], ["O", 0.6637, 0.8485, 0.6235], ["Hf", 0.9691, 0.7155, 0.712], ["O", 0.3198, 0.1662, 0.9647], ["Hf", 0.0297, 0.3593, 0.9361], ["Nb", 0.4408, 0.7231, 0.8344], ["O", 0.7407, 0.0265, 0.8483], ["O", 0.5774, 0.6936, 0.6699], ["O", 0.6559, 0.4479, 0.8615]]}, "structure_after_r2scan": {"lattice_angstrom": [[9.228, 5.328, 0.0], [-9.228, 5.328, 0.0], [0.0, 0.0, 46.454]], "sites_fractional": [["Si", 0.9997, 0.5019, 0.5901], ["Si", 0.1678, 0.8345, 0.5896], ["Si", 0.0006, 0.0009, 0.5902], ["Si", 0.1633, 0.3323, 0.5903], ["Si", 0.3339, 0.6693, 0.5891], ["Si", 0.3312, 0.1636, 0.5898], ["Si", 0.4932, 0.4954, 0.5896], ["Si", 0.668, 0.8342, 0.5887], ["Si", 0.501, 0.9983, 0.5905], ["Si", 0.6653, 0.3374, 0.5905], ["Si", 0.8272, 0.664, 0.5902], ["Si", 0.835, 0.167, 0.5909], ["C", 0.1667, 0.6679, 0.5761], ["C", 0.3346, 0.9993, 0.5763], ["C", 0.1664, 0.1668, 0.5766], ["C", 0.3297, 0.4996, 0.5768], ["C", 0.5007, 0.8343, 0.576], ["C", 0.4973, 0.3315, 0.5762], ["C", 0.6623, 0.6639, 0.5763], ["C", 0.8351, 0.0011, 0.5763], ["C", 0.667, 0.1684, 0.5781], ["C", 0.8324, 0.5006, 0.5768], ["C", 0.9977, 0.832, 0.5776], ["C", 0.9988, 0.3343, 0.5768], ["Si", 0.1667, 0.6669, 0.5357], ["Si", 0.3339, 0.9998, 0.5358], ["Si", 0.1666, 0.1668, 0.5359], ["Si", 0.3324, 0.4997, 0.5358], ["Si", 0.4999, 0.8337, 0.5356], ["Si", 0.4994, 0.3328, 0.5358], ["Si", 0.6657, 0.6658, 0.5357], ["Si", 0.8341, 0.0005, 0.5358], ["Si", 0.6667, 0.167, 0.5364], ["Si", 0.833, 0.4999, 0.536], ["Si", 0.9992, 0.8329, 0.5362], ["Si", 0.9997, 0.3334, 0.5361], ["C", 0.1667, 0.5, 0.5223], ["C", 0.3333, 0.8333, 0.5223], ["C", 0.1667, 1.0, 0.5223], ["C", 0.3333, 0.3333, 0.5223], ["C", 0.5, 0.6667, 0.5223], ["C", 0.5, 0.1667, 0.5223], ["C", 0.6667, 0.5, 0.5223], ["C", 0.8333, 0.8333, 0.5223], ["C", 0.6667, 1.0, 0.5223], ["C", 0.8333, 0.3333, 0.5223], ["C", 0.0, 0.6667, 0.5223], ["C", 0.0, 0.1667, 0.5223], ["Si", 0.1667, 0.5, 0.4815], ["Si", 0.3333, 0.8333, 0.4815], ["Si", 0.1667, 1.0, 0.4815], ["Si", 0.3333, 0.3333, 0.4815], ["Si", 0.5, 0.6667, 0.4815], ["Si", 0.5, 0.1667, 0.4815], ["Si", 0.6667, 0.5, 0.4815], ["Si", 0.8333, 0.8333, 0.4815], ["Si", 0.6667, 1.0, 0.4815], ["Si", 0.8333, 0.3333, 0.4815], ["Si", 0.0, 0.6667, 0.4815], ["Si", 0.0, 0.1667, 0.4815], ["C", 0.1667, 0.6667, 0.4679], ["C", 0.3333, 0.0, 0.4679], ["C", 0.1667, 0.1667, 0.4679], ["C", 0.3333, 0.5, 0.4679], ["C", 0.5, 0.8333, 0.4679], ["C", 0.5, 0.3333, 0.4679], ["C", 0.6667, 0.6667, 0.4679], ["C", 0.8333, 0.0, 0.4679], ["C", 0.6667, 0.1667, 0.4679], ["C", 0.8333, 0.5, 0.4679], ["C", 0.0, 0.8333, 0.4679], ["C", 0.0, 0.3333, 0.4679], ["Si", 0.1667, 0.6667, 0.4273], ["Si", 0.3333, 0.0, 0.4273], ["Si", 0.1667, 0.1667, 0.4273], ["Si", 0.3333, 0.5, 0.4273], ["Si", 0.5, 0.8333, 0.4273], ["Si", 0.5, 0.3333, 0.4273], ["Si", 0.6667, 0.6667, 0.4273], ["Si", 0.8333, 0.0, 0.4273], ["Si", 0.6667, 0.1667, 0.4273], ["Si", 0.8333, 0.5, 0.4273], ["Si", 0.0, 0.8333, 0.4273], ["Si", 0.0, 0.3333, 0.4273], ["C", 1.0, 0.5, 0.4139], ["C", 0.1667, 0.8333, 0.4139], ["C", 0.0, 0.0, 0.4139], ["C", 0.1667, 0.3333, 0.4139], ["C", 0.3333, 0.6667, 0.4139], ["C", 0.3333, 0.1667, 0.4139], ["C", 0.5, 0.5, 0.4139], ["C", 0.6667, 0.8333, 0.4139], ["C", 0.5, 1.0, 0.4139], ["C", 0.6667, 0.3333, 0.4139], ["C", 0.8333, 0.6667, 0.4139], ["C", 0.8333, 0.1667, 0.4139], ["Si", 1.0, 0.5, 0.3731], ["Si", 0.1667, 0.8333, 0.3731], ["Si", 0.0, 0.0, 0.3731], ["Si", 0.1667, 0.3333, 0.3731], ["Si", 0.3333, 0.6667, 0.3731], ["Si", 0.3333, 0.1667, 0.3731], ["Si", 0.5, 0.5, 0.3731], ["Si", 0.6667, 0.8333, 0.3731], ["Si", 0.5, 1.0, 0.3731], ["Si", 0.6667, 0.3333, 0.3731], ["Si", 0.8333, 0.6667, 0.3731], ["Si", 0.8333, 0.1667, 0.3731], ["C", 0.1667, 0.6667, 0.3595], ["C", 0.3333, 0.0, 0.3595], ["C", 0.1667, 0.1667, 0.3595], ["C", 0.3333, 0.5, 0.3595], ["C", 0.5, 0.8333, 0.3595], ["C", 0.5, 0.3333, 0.3595], ["C", 0.6667, 0.6667, 0.3595], ["C", 0.8333, 0.0, 0.3595], ["C", 0.6667, 0.1667, 0.3595], ["C", 0.8333, 0.5, 0.3595], ["C", 0.0, 0.8333, 0.3595], ["C", 0.0, 0.3333, 0.3595], ["H", 0.1667, 0.6667, 0.3365], ["H", 0.3333, 0.0, 0.3365], ["H", 0.1667, 0.1667, 0.3365], ["H", 0.3333, 0.5, 0.3365], ["H", 0.5, 0.8333, 0.3365], ["H", 0.5, 0.3333, 0.3365], ["H", 0.6667, 0.6667, 0.3365], ["H", 0.8333, 0.0, 0.3365], ["H", 0.6667, 0.1667, 0.3365], ["H", 0.8333, 0.5, 0.3365], ["H", 0.0, 0.8333, 0.3365], ["H", 0.0, 0.3333, 0.3365], ["Si", 0.0023, 0.4978, 0.9983], ["Si", 0.1701, 0.8367, 0.9994], ["Si", 0.9993, 0.0004, 0.9994], ["Si", 0.1655, 0.3318, 0.0003], ["Si", 0.3345, 0.6692, 0.9985], ["Si", 0.3316, 0.166, 0.9998], ["Si", 0.4996, 0.4978, 0.9999], ["Si", 0.6683, 0.8336, 0.9994], ["Si", 0.5001, 0.0024, 0.002], ["Si", 0.6673, 0.3324, 0.0024], ["Si", 0.8322, 0.6651, 0.9996], ["Si", 0.8337, 0.1679, 0.0], ["C", 0.1668, 0.6671, 0.0123], ["C", 0.3333, 0.0012, 0.0143], ["C", 0.1655, 0.1653, 0.0136], ["C", 0.3341, 0.5014, 0.0123], ["C", 0.5014, 0.834, 0.013], ["C", 0.4993, 0.332, 0.0138], ["C", 0.6664, 0.6658, 0.0133], ["C", 0.8339, 0.0011, 0.013], ["C", 0.668, 0.1669, 0.0144], ["C", 0.8359, 0.5008, 0.0129], ["C", 0.9999, 0.8328, 0.0122], ["C", 0.9996, 0.3329, 0.0138], ["Si", 0.1665, 0.6665, 0.0535], ["Si", 0.3329, 0.0001, 0.0544], ["Si", 0.166, 0.166, 0.054], ["Si", 0.3336, 0.5006, 0.0536], ["Si", 0.5001, 0.8329, 0.0539], ["Si", 0.4994, 0.3328, 0.0543], ["Si", 0.6665, 0.6664, 0.0539], ["Si", 0.8337, 0.0005, 0.0539], ["Si", 0.6671, 0.1666, 0.0548], ["Si", 0.8344, 0.5006, 0.054], ["Si", 0.9999, 0.8331, 0.0536], ["Si", 0.9997, 0.3331, 0.0541], ["C", 0.1667, 0.5, 0.0676], ["C", 0.3333, 0.8333, 0.0676], ["C", 0.1667, 1.0, 0.0676], ["C", 0.3333, 0.3333, 0.0676], ["C", 0.5, 0.6667, 0.0676], ["C", 0.5, 0.1667, 0.0676], ["C", 0.6667, 0.5, 0.0676], ["C", 0.8333, 0.8333, 0.0676], ["C", 0.6667, 1.0, 0.0676], ["C", 0.8333, 0.3333, 0.0676], ["C", 0.0, 0.6667, 0.0676], ["C", 0.0, 0.1667, 0.0676], ["Si", 0.1667, 0.5, 0.1084], ["Si", 0.3333, 0.8333, 0.1084], ["Si", 0.1667, 1.0, 0.1084], ["Si", 0.3333, 0.3333, 0.1084], ["Si", 0.5, 0.6667, 0.1084], ["Si", 0.5, 0.1667, 0.1084], ["Si", 0.6667, 0.5, 0.1084], ["Si", 0.8333, 0.8333, 0.1084], ["Si", 0.6667, 1.0, 0.1084], ["Si", 0.8333, 0.3333, 0.1084], ["Si", 0.0, 0.6667, 0.1084], ["Si", 0.0, 0.1667, 0.1084], ["C", 0.1667, 0.6667, 0.122], ["C", 0.3333, 0.0, 0.122], ["C", 0.1667, 0.1667, 0.122], ["C", 0.3333, 0.5, 0.122], ["C", 0.5, 0.8333, 0.122], ["C", 0.5, 0.3333, 0.122], ["C", 0.6667, 0.6667, 0.122], ["C", 0.8333, 0.0, 0.122], ["C", 0.6667, 0.1667, 0.122], ["C", 0.8333, 0.5, 0.122], ["C", 0.0, 0.8333, 0.122], ["C", 0.0, 0.3333, 0.122], ["Si", 0.1667, 0.6667, 0.1626], ["Si", 0.3333, 0.0, 0.1626], ["Si", 0.1667, 0.1667, 0.1626], ["Si", 0.3333, 0.5, 0.1626], ["Si", 0.5, 0.8333, 0.1626], ["Si", 0.5, 0.3333, 0.1626], ["Si", 0.6667, 0.6667, 0.1626], ["Si", 0.8333, 0.0, 0.1626], ["Si", 0.6667, 0.1667, 0.1626], ["Si", 0.8333, 0.5, 0.1626], ["Si", 0.0, 0.8333, 0.1626], ["Si", 0.0, 0.3333, 0.1626], ["C", 1.0, 0.5, 0.176], ["C", 0.1667, 0.8333, 0.176], ["C", 0.0, 0.0, 0.176], ["C", 0.1667, 0.3333, 0.176], ["C", 0.3333, 0.6667, 0.176], ["C", 0.3333, 0.1667, 0.176], ["C", 0.5, 0.5, 0.176], ["C", 0.6667, 0.8333, 0.176], ["C", 0.5, 1.0, 0.176], ["C", 0.6667, 0.3333, 0.176], ["C", 0.8333, 0.6667, 0.176], ["C", 0.8333, 0.1667, 0.176], ["Si", 1.0, 0.5, 0.2168], ["Si", 0.1667, 0.8333, 0.2168], ["Si", 0.0, 0.0, 0.2168], ["Si", 0.1667, 0.3333, 0.2168], ["Si", 0.3333, 0.6667, 0.2168], ["Si", 0.3333, 0.1667, 0.2168], ["Si", 0.5, 0.5, 0.2168], ["Si", 0.6667, 0.8333, 0.2168], ["Si", 0.5, 1.0, 0.2168], ["Si", 0.6667, 0.3333, 0.2168], ["Si", 0.8333, 0.6667, 0.2168], ["Si", 0.8333, 0.1667, 0.2168], ["C", 0.1667, 0.6667, 0.2304], ["C", 0.3333, 0.0, 0.2304], ["C", 0.1667, 0.1667, 0.2304], ["C", 0.3333, 0.5, 0.2304], ["C", 0.5, 0.8333, 0.2304], ["C", 0.5, 0.3333, 0.2304], ["C", 0.6667, 0.6667, 0.2304], ["C", 0.8333, 0.0, 0.2304], ["C", 0.6667, 0.1667, 0.2304], ["C", 0.8333, 0.5, 0.2304], ["C", 0.0, 0.8333, 0.2304], ["C", 0.0, 0.3333, 0.2304], ["H", 0.1667, 0.6667, 0.2534], ["H", 0.3333, 0.0, 0.2534], ["H", 0.1667, 0.1667, 0.2534], ["H", 0.3333, 0.5, 0.2534], ["H", 0.5, 0.8333, 0.2534], ["H", 0.5, 0.3333, 0.2534], ["H", 0.6667, 0.6667, 0.2534], ["H", 0.8333, 0.0, 0.2534], ["H", 0.6667, 0.1667, 0.2534], ["H", 0.8333, 0.5, 0.2534], ["H", 0.0, 0.8333, 0.2534], ["H", 0.0, 0.3333, 0.2534], ["O", 0.3478, 0.4696, 0.7034], ["O", 0.9224, 0.9663, 0.8037], ["Hf", 0.8223, 0.8399, 0.9351], ["Hf", 0.6918, 0.0891, 0.7138], ["O", 0.1257, 0.2209, 0.9145], ["O", 0.5099, 0.3565, 0.6725], ["O", 0.2541, 0.5242, 0.8475], ["O", 0.6852, 0.6412, 0.9133], ["O", 0.4758, 0.4785, 0.6249], ["Hf", 0.5767, 0.0507, 0.8249], ["O", 0.413, 0.1055, 0.8368], ["O", 0.7399, 0.141, 0.7952], ["O", 0.4044, 0.9607, 0.7888], ["O", 0.1818, 0.494, 0.6696], ["O", 0.7161, 0.3974, 0.7884], ["Hf", 0.8185, 0.3825, 0.8775], ["O", 0.0051, 0.4826, 0.9633], ["O", 0.992, 0.9796, 0.683], ["Nb", 0.6607, 0.5234, 0.7719], ["O", 0.3214, 0.1018, 0.9033], ["Hf", 0.1777, 0.0865, 0.9326], ["O", 0.0949, 0.874, 0.7342], ["Hf", 0.6464, 0.6049, 0.8689], ["O", 0.6832, 0.8349, 0.9645], ["O", 0.5022, 0.0145, 0.9666], ["O", 0.8496, 0.1642, 0.6258], ["O", 0.8381, 0.7728, 0.8614], ["O", 0.616, 0.3106, 0.9129], ["O", 0.741, 0.7153, 0.7845], ["O", 0.0107, 0.5197, 0.625], ["O", 0.9494, 0.4397, 0.8433], ["O", 0.0239, 0.4591, 0.7849], ["O", 0.4658, 0.4436, 0.7814], ["Hf", 0.5067, 0.1649, 0.6499], ["O", 0.3491, 0.7586, 0.6793], ["O", 0.9093, 0.1744, 0.6924], ["O", 0.2956, 0.6727, 0.8047], ["Hf", 0.1547, 0.9824, 0.658], ["Hf", 0.7638, 0.968, 0.7774], ["O", 0.9055, 0.577, 0.8945], ["Hf", 0.3377, 0.8417, 0.9398], ["O", 0.5064, 0.9972, 0.6269], ["Hf", 0.4223, 0.7822, 0.7687], ["O", 0.0127, 0.0091, 0.6262], ["O", 0.8898, 0.9321, 0.7475], ["O", 0.2155, 0.7863, 0.9062], ["Hf", 0.9667, 0.8262, 0.7729], ["O", 0.8003, 0.6508, 0.6256], ["Hf", 0.2624, 0.6093, 0.7108], ["O", 0.0179, 0.8935, 0.9142], ["O", 0.7469, 0.3184, 0.7313], ["O", 0.3388, 0.6882, 0.9632], ["Hf", 0.6269, 0.9416, 0.8827], ["O", 0.5089, 0.0787, 0.7305], ["O", 0.1772, 0.9883, 0.7848], ["Hf", 0.9318, 0.9871, 0.8458], ["Hf", 0.0569, 0.7762, 0.8836], ["Hf", 0.1631, 0.6616, 0.6507], ["O", 0.5092, 0.4865, 0.9646], ["Hf", 0.32, 0.4166, 0.6604], ["O", 0.454, 0.8759, 0.8496], ["Hf", 0.6608, 0.1706, 0.9386], ["O", 0.1461, 0.2542, 0.7422], ["O", 0.3384, 0.6835, 0.6249], ["O", 0.8362, 0.2631, 0.9116], ["O", 0.1565, 0.3243, 0.9658], ["O", 0.6705, 0.3302, 0.9665], ["Hf", 0.3536, 0.3935, 0.7435], ["Hf", 0.4703, 0.2275, 0.875], ["Hf", 0.5536, 0.2782, 0.7132], ["O", 0.0482, 0.7186, 0.8001], ["O", 0.3606, 0.1989, 0.7354], ["Hf", 0.9996, 0.0963, 0.72], ["O", 0.6475, 0.948, 0.6832], ["O", 0.0579, 0.5599, 0.7136], ["O", 0.5288, 0.9875, 0.9151], ["O", 0.3428, 0.0592, 0.6775], ["O", 0.8259, 0.1757, 0.9641], ["Hf", 0.5323, 0.8152, 0.6542], ["O", 0.783, 0.9502, 0.9064], ["O", 0.0619, 0.1942, 0.8549], ["O", 0.1273, 0.4572, 0.9023], ["O", 0.1911, 0.2132, 0.6707], ["O", 0.7899, 0.5787, 0.6849], ["O", 0.9938, 0.9927, 0.9634], ["O", 0.6093, 0.8987, 0.7462], ["O", 0.6411, 0.2002, 0.6824], ["Nb", 0.0905, 0.5775, 0.8184], ["O", 0.1575, 0.3244, 0.6259], ["Hf", 0.229, 0.9244, 0.822], ["O", 0.0884, 0.776, 0.6749], ["Hf", 0.6554, 0.485, 0.9408], ["O", 0.1747, 0.8385, 0.6251], ["O", 0.3471, 0.5866, 0.75], ["Hf", 0.8331, 0.3175, 0.7691], ["O", 0.5815, 0.4647, 0.7329], ["O", 0.3287, 0.1465, 0.6252], ["O", 0.1101, 0.9532, 0.851], ["O", 0.6425, 0.1648, 0.8645], ["O", 0.3005, 0.8002, 0.7383], ["Hf", 0.3064, 0.9928, 0.7496], ["Hf", 0.2016, 0.3543, 0.878], ["O", 0.4064, 0.3798, 0.8771], ["Nb", 0.6622, 0.5443, 0.6551], ["O", 0.6525, 0.3474, 0.626], ["Hf", 0.9859, 0.1529, 0.6535], ["O", 0.5481, 0.6053, 0.8313], ["O", 0.8639, 0.6317, 0.7496], ["O", 0.8181, 0.6553, 0.9633], ["O", 0.8508, 0.1468, 0.7471], ["O", 0.5303, 0.722, 0.8768], ["O", 0.1911, 0.8559, 0.9641], ["O", 0.1549, 0.7374, 0.8477], ["O", 0.5743, 0.8513, 0.803], ["O", 0.6689, 0.841, 0.6233], ["Hf", 0.9701, 0.6791, 0.7114], ["O", 0.3222, 0.1636, 0.9649], ["Hf", 0.0302, 0.3451, 0.9366], ["Nb", 0.4333, 0.6855, 0.8371], ["O", 0.7466, 0.0035, 0.8466], ["O", 0.5633, 0.6424, 0.6666], ["O", 0.6629, 0.4251, 0.8615]]}, "definitions": "The barrier for holes is the channel's valence edge less the insulator's, and that for electrons is the insulator's conduction edge less the channel's. By our own rule, the glass's valence edge passes over one filled level for every 20 anions, which in oxides usually puts it 0.2 to 0.7 eV under the highest, and with nitrogen can put it further. Its conduction edge passes over up to as many empty levels that are spread over fewer than ten atoms.", "run_times": ["r²SCAN and HSE06 on the channel's crystal (8 atoms): 8 s on 16 vCPUs (Intel Xeon).", "melt, quench and vibrations of the glass with PET-MAD, 6 runs (110 atoms): 1,547 to 1,748 s each on 4 vCPUs (AMD EPYC).", "r²SCAN relaxation of the glass in the DFT code, 6 runs (110 atoms): 543 to 1,457 s each on 16 vCPUs (Intel Xeon).", "levels of the glass in the DFT code, once with HSE06 and twice with dielectric-dependent PBE0, 6 runs (110 atoms): 823 to 1,585 s each on 16 vCPUs (Intel Xeon).", "melt and quench of the insulator on the channel with PET-MAD, 10 runs (290 atoms): 942 to 1,781 s each on 16 vCPUs (AMD EPYC, Intel Xeon).", "r²SCAN relaxation of the stack in the DFT code, 10 runs (386 atoms): 286 to 1,109 s each on 16 vCPUs (Intel Xeon)."]}